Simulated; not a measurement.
{"formula": "YSc2Rh", "space_group": "Cmcm", "property": "magnetic moments under pressure", "method": {"name": "r²SCAN, from cells of slightly less and more volume with the shape and atoms relaxed, at 0 K", "program": "dft", "known_error": "In our tests of r²SCAN on three strongly magnetic metals, the net moment's fall with pressure was within 12% of the measured one in two of them, but three times too small in YFe₂, and in 29 crystals whose d ln m/d ln V was 1 or more, another meta-GGA found no magnetic order in half, and typically differed by a factor of two in the rest."}, "caution": "Some of these results are doubtful; see the notes after them.", "values": {"log_moment_slope_with_log_volume": 0.55, "hydrostatic_bulk_modulus_GPa": 66.6}, "structure": {"cell": {"a": 3.729, "b": 11.666, "c": 8.528}, "sites": [["Y", "4c", 0, 0.0632, 0.25], ["Sc", "8f", 0, 0.3543, 0.0644], ["Rh", "4c", 0, 0.7585, 0.25]], "relaxed_in": "r²SCAN", "starting_structure": "a calculated one from the Alexandria database"}, "ground_state": {"method": "r²SCAN", "program": "dft", "energy_above_hull_meV_per_atom": 37, "magnetic_order": "ferromagnetic", "kind_of_order_is_decided_in_this_method": false}, "notes_on_the_results": {"notes": ["With 2% less and more volume (steps of 0.02 in ln V), and the shape and atoms relaxed, in the same magnetic order, the pressure changes by +1.40 and −1.27 GPa, which is a bulk modulus of 66.6 GPa. Each 1% of volume changes a by 0.20%, b by 0.33% and c by 0.46%.", "The integral of the spin density's size, which is 0.29 μB per atom, changes by −0.89% when squeezed and by +1.29% when stretched, so d ln m/d ln V is 0.55. The net moment changes by −0.023 and +0.032 μB per formula unit.", "In this method a strain lowers the structure's energy, so it is mechanically unstable, and these results are for it with its symmetry kept.", "The remaining notes are on the crystal's structure and ground state.", "Another structure of this formula, one from Alexandria in space group Pnma, lies 14 meV per atom below the crystal.", "DFT often gives a metal weak moments that the real one lacks, so this one's may not be real."]}, "run_times": {"this_property": ["r²SCAN relaxation in a fixed cell, 8 runs (8 atoms, 540 k-points, spin-polarised): from 35 s (2 steps) to 79 s (3 steps) on 16 vCPUs (Intel Xeon), summing to 7.3 min."]}}